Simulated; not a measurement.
{"formula": "Ba2GeO4", "space_group": "P2_1/c", "property": "spin–orbit splittings at the band edges", "method": {"name": "r²SCAN with spin–orbit coupling", "program": "dft", "known_error": "In our tests on 11 semiconductors with no atom heavier than tellurium, r²SCAN's split-off energies were typically 5% under the measured ones (in Carrier and Wei, arXiv:cond-mat/0403409), while its gaps are usually too narrow, and its spin splittings have had only one test against measurement (Sakano et al., arXiv:1205.3005)."}, "notes": ["The bands, and so the gap, were made self-consistent with spin–orbit coupling, with no atom moved.", "The crystal has an inversion, which with time reversal keeps every level twofold, so no band's spins are split.", "Coordinates of k are in the reciprocal axes of the conventional cell.", "The remaining notes are on the crystal's structure and ground state.", "The gap in r²SCAN is typically 20 to 30% too narrow, by our tests."], "structure": {"cell": {"a": 9.049, "b": 11.055, "c": 11.087, "beta": 95.42}, "sites": [["Ba", "4e", 0.0786, 0.0722, 0.2946], ["Ba", "4e", 0.1908, 0.0818, 0.9307], ["Ba", "4e", 0.3387, 0.0835, 0.5885], ["Ba", "4e", 0.366, 0.7077, 0.5697], ["Ge", "4e", 0.0267, 0.702, 0.9253], ["Ge", "4e", 0.4449, 0.0748, 0.2004], ["O", "4e", 0.0591, 0.1434, 0.7124], ["O", "4e", 0.0881, 0.647, 0.4125], ["O", "4e", 0.1185, 0.2043, 0.4788], ["O", "4e", 0.17, 0.6077, 0.9906], ["O", "4e", 0.2721, 0.0064, 0.1527], ["O", "4e", 0.4231, 0.0392, 0.8216], ["O", "4e", 0.4541, 0.1081, 0.3574], ["O", "4e", 0.4673, 0.2013, 0.1081]], "relaxed_in": "r²SCAN", "starting_structure": "a calculated one from the Materials Project"}, "values": {"r²SCAN_gap_without_the_coupling_eV": 4.14, "r²SCAN_gap_with_the_coupling_eV": 4.14, "valence_top_at": "zone-boundary point k = (0.5, 0, 0)", "conduction_bottom_at": "Γ", "valence_spin_splitting_meV": 0, "valence_spin_splitting_coefficient_α_eV_Å": 0, "conduction_spin_splitting_meV": 0, "conduction_spin_splitting_coefficient_α_eV_Å": 0}, "ground_state": {"method": "r²SCAN", "program": "dft", "energy_above_hull_meV_per_atom": 56, "magnetic_order": "none"}, "notes_on_the_results": {"notes": ["Without the coupling, neither edge is a threefold level that lies clear of the other bands, so no split-off energy is given.", "The remaining notes are on the crystal's structure and ground state.", "The crystal lies 56 meV per atom above another structure of this formula, one from the Materials Project in space group P2_1/c too but with its atoms arranged differently."]}, "run_times": {"this_property": ["r²SCAN+SOC single point with band energies (56 atoms, 12 k-points, with a search for the band edges over many further k-points): 2.0 min on 16 vCPUs (AMD EPYC)."]}}